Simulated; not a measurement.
{"formula": "NiWO4", "space_group": "P2/c", "property": "relaxed structure and ground state", "method": {"name": "PBE+D3", "program": "dft", "in_general": "The crystal is relaxed with density functional theory in a plane-wave PAW code, using PBE+D3, with spin. That is PBE, a GGA functional, with the D3(BJ) correction for dispersion forces. DFT starts from a learned potential's guess (PET-MAD or PET-OMat) where that lies near the starting structure, and from the starting structure too where the guess goes far. A few collinear magnetic orders are tried wherever a moment survives, and the relaxation keeps the starting symmetry unless such an order lowers it. All this is at 0 K, for perfectly ordered crystals, without zero-point energy, spin–orbit coupling or a Hubbard U."}, "values": {"volume_Å3_per_atom": 10.63, "density_g_per_cm3": 7.98, "formation_energy_eV_per_atom": -1.682, "band_gap_eV": 1.13, "least_direct_gap_eV": 1.24, "magnetic_order": "antiferromagnetic", "net_spin_moment_μB_per_formula_unit": 0.0, "largest_atomic_spin_moment_μB": 1.49}, "structure": {"cell": {"a": 4.568, "b": 5.674, "c": 4.922, "beta": 89.86}, "sites": [["Ni", "2e", 0, 0.155, 0.25], ["W", "2f", 0.5, 0.6786, 0.25], ["O", "4g", 0.2397, 0.121, 0.5937], ["O", "4g", 0.2767, 0.3911, 0.0705]], "relaxed_in": "PBE+D3", "starting_structure": "a measured one from the Crystallography Open Database", "before_relaxation": {"space_group": "P2/c", "cell": {"a": 4.599, "b": 5.661, "c": 4.907, "beta": 90.03}, "sites": [["Ni", "2e", 0, 0.1616, 0.25], ["W", "2f", 0.5, 0.6786, 0.25], ["O", "4g", 0.2356, 0.1228, 0.6047], ["O", "4g", 0.2759, 0.3895, 0.0796]]}}, "measured": ["Measured at an unlisted temperature: a = 4.599 Å, b = 5.661 Å, c = 4.907 Å and β = 90.03° (Weitzel, Zeitschrift für Kristallographie 144, 238, 1976; COD 8103678). The relaxed volume is 0.1% smaller. In the measured cell, the relaxed fractional coordinates put every atom within 0.06 Å of its measured place."], "notes_on_the_results": {"notes": ["Relaxed NiWO₄: space group P2/c, 12 atoms in the primitive cell, 10.63 Å³ per atom, 7.98 g/cm³", "Neighbours: Ni has 6 O (2 at 2.03, 2 at 2.04 and 2 at 2.06 Å) [NiO₆ octahedron, angles 81 to 98°]. W has 6 O (2 at 1.82, 2 at 1.92 and 2 at 2.12 Å) [WO₆ octahedron, uneven bonds, angles 76 to 103°]. O1 has 1 W at 1.82 Å and 2 Ni at 2.03 and 2.06 Å. O2 has 2 W at 1.92 and 2.12 Å and 1 Ni at 2.04 Å. The shortest Ni–Ni distance is 3.02 Å, W–W 3.19 Å and Ni–W 3.48 Å.", "Formation energy: −1.682 eV per atom, from ferromagnetic fcc Ni (space group Fm-3m), bcc W (space group Im-3m) and O₂ molecules.", "Magnetism: antiferromagnetic, with no net moment. Spins are parallel out to 3.02 Å, and opposed in all of the Ni–Ni pairs at 4.57 Å and in none at 4.62 Å. The spins form alternating (100) layers, 4.6 Å apart. The moments within atomic spheres, whose radii are about 0.4 of each atom's shortest bond and so grow with it, are Ni ±1.49, O1 ±0.07 μB.", "This is the lowest state found from 13 collinear starts. On the structure relaxed from parallel spins, rougher runs with fewer k-points give the states these energies in meV per Ni, by the share of Ni–Ni pairs that are opposed: this order (none at 3.02 Å, all at 4.57 Å and none at 4.63 Å), −33; none at 3.02 Å, none at 4.57 Å and all at 4.63 Å, −19.7; half at 3.02 Å, all at 4.57 Å and half at 4.63 Å, −18.8; half at 3.02 Å, none at 4.57 Å and half at 4.63 Å, −16.3; all at 3.02 Å, none at 4.57 Å and all at 4.63 Å, −14.6; parallel, 0. With each relaxed and with the full k-points, this state lies 34 meV per Ni below parallel spins. The list leaves out further states, from −16.0 up.", "Band gap (PBE+D3): 1.13 eV, indirect. The least direct gap is 1.24 eV. That is in the zone of the magnetic cell, which is twice as large as the crystal's primitive cell and folds its bands."]}, "run_times": {"this_calculation": ["PBE+D3 single point, 14 runs: from 3 s (12 atoms, 90 k-points, light settings) to 47 s (12 atoms, 300 k-points, spin-polarised) on 4 vCPUs, summing to 3.9 min.", "PBE+D3 single point, 6 runs (spin-polarised): from 5 s (24 atoms, 48 k-points, light settings) to 45 s (12 atoms, 384 k-points) on 16 vCPUs, summing to 99 s.", "PBE+D3 relaxation, 2 runs (spin-polarised): 12 s (24 atoms, 36 k-points, 5 steps) and 63 s (12 atoms, 144 k-points, 7 steps) on 16 vCPUs.", "PBE+D3 single point with band energies, 3 runs (24 atoms, 150 k-points, spin-polarised): from 13 s (bands at 24 k-points) to 35 s (bands at 92 k-points) on 16 vCPUs (AMD EPYC), summing to 80 s.", "s-dftd3, D3 dispersion energies at several volumes (12 atoms): 1 s on 4 vCPUs (AMD EPYC).", "Together these used 83 vCPU-minutes."]}}